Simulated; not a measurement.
{"formula": "Fe2ZnC", "space_group": "R3m", "property": "electric field gradients and quadrupole couplings", "method": {"name": "r²SCAN", "program": "dft", "known_error": "In our tests on 74 crystals, none a known magnet or with a U, 83 quadrupole couplings lay typically 10% from the measured ones, but small ones can be far off, and in four salts with nearly degenerate d orbitals Fe's Mössbauer splittings were mostly 1.6 to 3 times too large."}, "notes": ["The gradients are for atoms at rest. Vzz is the tensor's principal value of largest size. A coupling is the size of eQVzz/h, for the isotope's tabulated quadrupole moment Q (Stone, IAEA, INDC(NDS)-0833, 2021). A site's number counts its element's sites in the structure's order.", "The gradients are those of the magnetic state, whose order, uneven filling of the orbitals or slight distortion can give a site a gradient or an asymmetry that the structure's symmetry forbids. Where it makes a site's atoms differ, the largest is given. An NQR line leaves out the hyperfine field of that order, which would split it.", "The remaining notes are on the crystal's structure and ground state.", "r²SCAN puts the magnetic metals Cr, Fe and Co too low in energy beside many of their compounds, so one that has been made can seem unstable, most of all where that element is among its competing phases.", "r²SCAN can give a metal moments that are too large, or that the real one lacks, and can choose the wrong order."], "caution": "Some of these results are doubtful; see the notes after them.", "values": {"sites": {"Fe1": {"Vzz_1e21_V_per_m2": -1.67, "asymmetry": 0.0}, "Fe2": {"Vzz_1e21_V_per_m2": -1.43, "asymmetry": 0.0}, "Zn": {"Vzz_1e21_V_per_m2": -4.54, "asymmetry": 0.0, "Vzz_axis": "along c", "isotope": "67Zn", "quadrupole_coupling_size_MHz": 13.4, "highest_NQR_line_MHz": 4.02}, "C": {"Vzz_1e21_V_per_m2": 0.42, "asymmetry": 0.0}}}, "structure": {"cell": {"a": 2.78, "c": 18.79}, "sites": [["Fe", "3a", 0, 0, 0], ["Fe", "3a", 0, 0, 0.2223], ["Zn", "3a", 0, 0, 0.4443], ["C", "3a", 0, 0, 0.6113]], "relaxed_in": "r²SCAN", "starting_structure": "a calculated one from the Alexandria database"}, "ground_state": {"method": "r²SCAN", "program": "dft", "energy_above_hull_meV_per_atom": 179, "magnetic_order": "ferromagnetic"}, "notes_on_the_results": {"notes": ["At Fe1, Fe2 and C, a coarser mesh of k-points may change the gradient by up to a quarter, or by 0.04 × 10²¹ V/m² where it is small."]}, "run_times": {"this_property": ["r²SCAN single point with electric field gradients, 2 runs (4 atoms, spin-polarised): 62 s (10,800 k-points) and 2.1 min (25,600 k-points) on 16 vCPUs (AMD EPYC)."]}}